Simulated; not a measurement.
{"formula": "BaSr2Mg", "space_group": "P4mm", "property": "Bader charges", "method": {"name": "r²SCAN, with Bader's analysis of the density", "program": "our DFT code", "known_error": "In our tests on over 100 crystals, our DFT code's and VASP's mean charges of an element differed by 0.01 e in the median, and by about 0.3 e at most, in perchlorates, where our DFT code's match a calculation with all the electrons."}, "notes": ["Sites are numbered by element in the order of the structure's list, and are given only where an element's atoms differ by 0.05 e or more.", "A Bader charge is not an oxidation state: in a salt it's usually smaller, and in an alloy it also counts how the atoms share the space.", "Our own script averages the atoms' charges, and gives any maximum of the density on a bond between two like atoms of a non-metal or metalloid to those atoms.", "Electrons between the atoms, as in an electride, count as an atom's unless the density has a maximum there."], "structure": {"cell": {"a": 4.312, "c": 10.627}, "sites": [["Ba", "1a", 0, 0, 0], ["Sr", "1a", 0, 0, 0.3935], ["Sr", "1b", 0.5, 0.5, 0.6825], ["Mg", "1b", 0.5, 0.5, 0.21]], "relaxed_in": "r²SCAN", "starting_structure": "a calculated one from the Alexandria database"}, "values": {"mean_charges_e": {"Ba": 0.75, "Sr": 0.37, "Mg": -1.49}, "charges_of_unlike_sites_e": {"Sr1": 0.86, "Sr2": -0.12}, "mean_basin_volumes_Å3": {"Ba": 42.9, "Sr": 48.4, "Mg": 57.8}}, "ground_state": {"method": "r²SCAN", "program": "our DFT code", "energy_above_hull_meV_per_atom": 31, "magnetic_order": "none"}, "run_times": {"this_property": ["Our DFT code, r²SCAN single point with Bader charges (4 atoms, 1,152 k-points): 24 s on 4 vCPUs (Intel Xeon)."]}}